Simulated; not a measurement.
{"formula": "Zr3Rh2PdZnIn2", "space_group": "Amm2", "property": "electric field gradients and quadrupole couplings", "method": {"name": "r²SCAN", "program": "our DFT code", "known_error": "In our tests on 74 crystals, 83 quadrupole couplings of various elements lay typically 10% from the measured ones, and within 25% four times in five, though small ones can be far off."}, "notes": ["The gradients are for atoms at rest. Vzz is the tensor's principal value of largest size. A coupling is the size of eQVzz/h, for the isotope's tabulated quadrupole moment Q (Stone, IAEA, INDC(NDS)-0833, 2021). A site's number counts its element's sites in the structure's order.", "Spin–orbit coupling is left out, which can move the gradients at and beside In. In our tests it moved some heavy elements' by next to nothing, and Bi's in Bi₂Se₃ by over half.", "The gradient at Pd is what is left of large parts that cancel. In our repeats of gradients over 0.3 × 10²¹ V/m² that passed our other checks, our DFT code's and VASP's sizes differed by over a quarter at 3 of 36 sites of Pd and 12 of 55 of Pt."], "caution": "Some of these results are doubtful; see the notes after them.", "values": {"sites": {"Zr1": {"Vzz_1e21_V_per_m2": 6.4, "asymmetry": 0.27, "isotope": "91Zr", "quadrupole_coupling_size_MHz": 27.2, "highest_NQR_line_MHz": 8.06}, "Zr2": {"Vzz_1e21_V_per_m2": 3.12, "asymmetry": 0.43, "isotope": "91Zr", "quadrupole_coupling_size_MHz": 13.3, "highest_NQR_line_MHz": 3.85}, "Rh": {"Vzz_1e21_V_per_m2": 13.9, "asymmetry": 0.36}, "Pd": {"Vzz_1e21_V_per_m2": 5.1, "asymmetry": 0.44, "isotope": "105Pd", "quadrupole_coupling_size_MHz": 81.4, "highest_NQR_line_MHz": 23.6}, "Zn": {"Vzz_1e21_V_per_m2": 1.72, "asymmetry": 0.57, "isotope": "67Zn", "quadrupole_coupling_size_MHz": 5.08, "highest_NQR_line_MHz": 1.44}, "In": {"Vzz_1e21_V_per_m2": 7.47, "asymmetry": 0.7, "Vzz_axis": "along a", "isotope": "115In", "quadrupole_coupling_size_MHz": 139, "highest_NQR_line_MHz": 22.3}}}, "structure": {"cell": {"a": 3.411, "b": 12.958, "c": 7.478}, "sites": [["Zr", "2a", 0, 0, 0], ["Zr", "4d", 0, 0.194, 0.3675], ["Rh", "4e", 0.5, 0.1653, 0.084], ["Pd", "2a", 0, 0, 0.5566], ["Zn", "2b", 0.5, 0, 0.3023], ["In", "4e", 0.5, 0.1322, 0.7153]], "relaxed_in": "r²SCAN", "starting_structure": "a calculated one from the Open Quantum Materials Database"}, "ground_state": {"method": "r²SCAN", "program": "our DFT code", "energy_above_hull_meV_per_atom": 9, "magnetic_order": "none"}, "notes_on_the_results": {"notes": ["By Löwdin's projections, In's p orbital along the axis of Vzz holds 0.77 electrons, and the two across it 0.88 each on average. These counts move charge from anions to cations, so they compare only between sites with like neighbours, and to about 0.03 electron. In our tests an imbalance of under 0.2 electron followed the gradient poorly.", "At Zr1, Zr2, Rh, Pd and Zn, a coarser mesh of k-points may change the gradient by up to a quarter, or by 0.04 × 10²¹ V/m² where it is small."]}, "run_times": {"this_property": ["Our DFT code, r²SCAN single point with electric field gradients, 2 runs (9 atoms): 22 s (1,200 k-points) and 43 s (2,496 k-points) on 16 vCPUs (AMD EPYC).", "Our DFT code, r²SCAN single point (9 atoms, 540 k-points): 53 s on 4 vCPUs (AMD EPYC).", "Together these used 21 vCPU-minutes."]}}